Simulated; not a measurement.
{"material": "amorphous Sm₀.₉Ti₀.₁O₁.₅₅ on Si", "family": "amorphous insulators on silicon, germanium and other cubic channels", "design": {"channel": "Si", "host": "Sm", "guest": "Ti", "share": 0.1, "nitrogen": 0}, "what": "one periodic stack of amorphous Sm₀.₉Ti₀.₁O₁.₅₅ and Si(001), with two interfaces", "formula": "Sm36Ti4O78Si88", "method": "A stack is periodic, with two abrupt interfaces on Si(001), and has no native oxide, interlayer, hydrogen or fixed charge. The insulator has just enough extra anions to take the electrons of the faces' cut bonds. The insulator was melted and quenched between the faces by the learned potential PET-MAD, with every mass set to 25 u, under restraints that keep the channel whole, its back bonds free of anions, the anions apart and the film unpolarised. Then r²SCAN relaxed it for up to about eight steps at one k-point, with the channel's inner planes held, and lined up the two sides by the potentials at their atoms. The insulator's edges are medians over 6 cells of the glass alone, which PET-MAD quenched and r²SCAN relaxed. They are from PBE0 with 1/ε∞ of exact exchange, in one snapshot of PET-MAD's zero-point and 300 K vibrations. The channel's edges are HSE06's at r²SCAN's lattice, with the valence edge raised as spin–orbit coupling raises r²SCAN's. The code is our DFT code, but for the channel's lattice and spin–orbit shift and the glass's ε∞, which are VASP's.", "check_against_measurements": {"summary": "This method failed its check, against internal photoemission from one group on 12 channels and photoemission from seven groups on silicon. Between channels, a change in the insulator's conduction edge over the channel's valence edge was 0.68 eV off (root mean square), where 0.5 was allowed and predicting no change gives 0.70. A change of insulator was 0.69 eV off for electrons, against 0.64, and 0.87 for holes, against 0.92. Without silica, both were about twice as far off as predicting no change. Against internal photoemission, the conduction edges of insulators other than silica lay 0.5 eV too low on silicon, on average, and 0.5 eV too high on germanium. Barriers for holes were 0.7 eV too high on average, and Al₂O₃'s and HfO₂'s on silicon 0.9 to 2.3 eV too high. Nine of the alloy channels weren't compared, SiGe among them. The channel's gap, which the barrier for electrons subtracts, is unchecked, as are the density, the permittivity and the bonds.", "properties": {}}, "known_limit": "Where our DFT code holds a lanthanide's 4f shell in the core, it uses pslibrary's PAW files with an added f projector. That projector was set by agreement with VASP, so a repeat in VASP isn't wholly independent.", "caveats": ["The potential feels no long-range field, and it sets where the ions near the interface end up, and so the interface's dipole. Melting eight pairs again in r²SCAN moved their mean barriers by up to 0.7 eV, and the standard errors leave that out.", "A stack has a gap if r²SCAN gives it over 0.3 eV at its one k-point. The others are averaged in, and the mean is unsound if they are the majority.", "The learned potential treated Sm as Y. DFT has Sm with its 4f shell in the core, so the edges leave out any 4f levels.", "By our own rule, a cell is partly crystallised if its cations' strongest Bragg peak is over half a perfect crystal's. Glassy ones have 0.15 to 0.4 of it, and some lie between.", "The hybrid's gaps of these glasses can miss those of real films by about 2 eV either way. Silica's is 9.9 eV against a measured 8.9 (Afanas'ev and Stesmans, 2000)."], "this_stack": {"electron_barrier_ev": 1.444, "hole_barrier_ev": 2.851, "r2scan_gap_at_one_k_point_ev": 0.819}, "mean_of_all_stacks": {"electron_barrier_ev": 1.658, "hole_barrier_ev": 2.634, "percent_with_a_gap": 100.0}, "partly_crystallised": false, "strongest_bragg_peak_of_the_cations": 0.293, "mean_atom_of_the_channel_faces": {"bonds_to_insulator_anions": 2.062, "bonds_to_insulator_cations": 0.0, "bonds_along_the_face": 0.0, "share_with_under_four_bonds": 0.0}, "largest_force_left_ev_angstrom": 0.239, "quench_ps": 13.8, "structure_from_learned_potential": {"lattice_angstrom": [[10.88, 0.0, 0.0], [0.0, 10.88, 0.0], [0.0, 0.0, 30.309]], "sites_fractional": [["Si", 0.0207, 0.0287, 0.4534], ["Si", 0.2274, 0.2348, 0.4508], ["Si", 0.9918, 0.4465, 0.4746], ["Si", 0.2773, 0.7591, 0.4479], ["Si", 0.4751, 0.9786, 0.4508], ["Si", 0.7712, 0.2726, 0.444], ["Si", 0.5297, 0.5095, 0.4465], ["Si", 0.7304, 0.7221, 0.4493], ["Si", 0.115, 0.3815, 0.41], ["Si", 0.3706, 0.1242, 0.4062], ["Si", 0.1233, 0.874, 0.4094], ["Si", 0.3848, 0.6224, 0.403], ["Si", 0.6284, 0.3727, 0.3999], ["Si", 0.887, 0.1305, 0.4032], ["Si", 0.6261, 0.8751, 0.4063], ["Si", 0.8798, 0.6202, 0.406], ["Si", 0.0049, 0.2572, 0.3587], ["Si", 0.2466, 0.9969, 0.3608], ["Si", 0.9985, 0.7506, 0.3616], ["Si", 0.2471, 0.4998, 0.3618], ["Si", 0.4967, 0.2465, 0.3594], ["Si", 0.7522, 0.0025, 0.3608], ["Si", 0.5035, 0.7527, 0.3585], ["Si", 0.7547, 0.5046, 0.3584], ["Si", 0.125, 0.125, 0.3141], ["Si", 0.375, 0.375, 0.3141], ["Si", 0.125, 0.625, 0.3141], ["Si", 0.375, 0.875, 0.3141], ["Si", 0.625, 0.125, 0.3141], ["Si", 0.875, 0.375, 0.3141], ["Si", 0.625, 0.625, 0.3141], ["Si", 0.875, 0.875, 0.3141], ["Si", 0.0, 0.0, 0.2692], ["Si", 0.25, 0.25, 0.2692], ["Si", 0.0, 0.5, 0.2692], ["Si", 0.25, 0.75, 0.2692], ["Si", 0.5, 0.0, 0.2692], ["Si", 0.75, 0.25, 0.2692], ["Si", 0.5, 0.5, 0.2692], ["Si", 0.75, 0.75, 0.2692], ["Si", 0.125, 0.375, 0.2243], ["Si", 0.375, 0.125, 0.2243], ["Si", 0.125, 0.875, 0.2243], ["Si", 0.375, 0.625, 0.2243], ["Si", 0.625, 0.375, 0.2243], ["Si", 0.875, 0.125, 0.2243], ["Si", 0.625, 0.875, 0.2243], ["Si", 0.875, 0.625, 0.2243], ["Si", 0.0, 0.25, 0.1795], ["Si", 0.25, 0.0, 0.1795], ["Si", 0.0, 0.75, 0.1795], ["Si", 0.25, 0.5, 0.1795], ["Si", 0.5, 0.25, 0.1795], ["Si", 0.75, 0.0, 0.1795], ["Si", 0.5, 0.75, 0.1795], ["Si", 0.75, 0.5, 0.1795], ["Si", 0.125, 0.125, 0.1346], ["Si", 0.375, 0.375, 0.1346], ["Si", 0.125, 0.625, 0.1346], ["Si", 0.375, 0.875, 0.1346], ["Si", 0.625, 0.125, 0.1346], ["Si", 0.875, 0.375, 0.1346], ["Si", 0.625, 0.625, 0.1346], ["Si", 0.875, 0.875, 0.1346], ["Si", 0.9984, 0.0008, 0.0909], ["Si", 0.2565, 0.2446, 0.0903], ["Si", 0.9994, 0.5016, 0.0883], ["Si", 0.2502, 0.7495, 0.0879], ["Si", 0.5003, 0.9994, 0.0881], ["Si", 0.749, 0.2514, 0.0893], ["Si", 0.4958, 0.5045, 0.0891], ["Si", 0.7542, 0.7478, 0.0885], ["Si", 0.1285, 0.3695, 0.0483], ["Si", 0.3759, 0.1204, 0.0413], ["Si", 0.1222, 0.8782, 0.0456], ["Si", 0.3738, 0.6279, 0.0399], ["Si", 0.624, 0.3804, 0.0457], ["Si", 0.8753, 0.1248, 0.0456], ["Si", 0.6312, 0.8776, 0.0443], ["Si", 0.8823, 0.6284, 0.0401], ["Si", 0.0222, 0.2298, 0.0039], ["Si", 0.2237, 0.0143, 0.9981], ["Si", 0.9844, 0.7841, 0.9958], ["Si", 0.2595, 0.4709, 0.9998], ["Si", 0.4843, 0.272, 0.0005], ["Si", 0.7705, 0.9883, 0.9983], ["Si", 0.5292, 0.7397, 0.9977], ["Si", 0.7311, 0.5207, 0.9998], ["O", 0.2021, 0.507, 0.9516], ["Sm", 0.6107, 0.9312, 0.8977], ["O", 0.0662, 0.2201, 0.7179], ["O", 0.9344, 0.4374, 0.6814], ["O", 0.4847, 0.4475, 0.4928], ["O", 0.4848, 0.4832, 0.6738], ["O", 0.4239, 0.4179, 0.5813], ["O", 0.8714, 0.8807, 0.9852], ["O", 0.2794, 0.3429, 0.7596], ["O", 0.6922, 0.1124, 0.8632], ["O", 0.4281, 0.9446, 0.8701], ["O", 0.2665, 0.9465, 0.9532], ["Sm", 0.0946, 0.6303, 0.8197], ["Sm", 0.2913, 0.7004, 0.9315], ["Ti", 0.3296, 0.4325, 0.8082], ["O", 0.3441, 0.0024, 0.7081], ["O", 0.4311, 0.5541, 0.9111], ["O", 0.6311, 0.6307, 0.9834], ["Sm", 0.3815, 0.5768, 0.5382], ["Sm", 0.1054, 0.4188, 0.7275], ["O", 0.241, 0.002, 0.8088], ["Sm", 0.6078, 0.4136, 0.6181], ["O", 0.0113, 0.3501, 0.5164], ["Sm", 0.77, 0.7086, 0.5682], ["O", 0.2318, 0.7373, 0.8681], ["O", 0.741, 0.6624, 0.7427], ["Sm", 0.5218, 0.8072, 0.6346], ["Sm", 0.5399, 0.9694, 0.7351], ["Sm", 0.5034, 0.3028, 0.7132], ["O", 0.5417, 0.8084, 0.7777], ["Ti", 0.1073, 0.6838, 0.5365], ["O", 0.6246, 0.6193, 0.4625], ["Sm", 0.3742, 0.7993, 0.8207], ["O", 0.4253, 0.7531, 0.6946], ["O", 0.3867, 0.5859, 0.7919], ["O", 0.7685, 0.9367, 0.7541], ["O", 0.0488, 0.7589, 0.9483], ["O", 0.7559, 0.4636, 0.9513], ["O", 0.7221, 0.2017, 0.4888], ["Sm", 0.5267, 0.6195, 0.7373], ["O", 0.6436, 0.3884, 0.8762], ["O", 0.0969, 0.9599, 0.7336], ["O", 0.7075, 0.7184, 0.6365], ["O", 0.1956, 0.5913, 0.5749], ["Sm", 0.1425, 0.2316, 0.5527], ["O", 0.9709, 0.7078, 0.5762], ["O", 0.0629, 0.9523, 0.8816], ["O", 0.875, 0.0488, 0.6686], ["O", 0.0117, 0.5823, 0.4965], ["O", 0.131, 0.1258, 0.471], ["Sm", 0.3144, 0.0763, 0.6365], ["Sm", 0.7451, 0.2708, 0.9226], ["O", 0.7175, 0.0492, 0.9535], ["Sm", 0.3008, 0.4331, 0.6395], ["O", 0.9721, 0.6354, 0.8764], ["O", 0.7491, 0.5019, 0.5747], ["Sm", 0.4015, 0.3555, 0.9073], ["Sm", 0.2255, 0.8062, 0.7001], ["O", 0.0002, 0.7692, 0.6637], ["O", 0.4733, 0.9837, 0.605], ["O", 0.1599, 0.8458, 0.5458], ["Sm", 0.7487, 0.7864, 0.802], ["Sm", 0.6242, 0.5786, 0.9029], ["O", 0.1203, 0.3607, 0.6121], ["Sm", 0.0519, 0.9022, 0.6073], ["Sm", 0.808, 0.8321, 0.6883], ["O", 0.9654, 0.3038, 0.9629], ["Sm", 0.9908, 0.2272, 0.6469], ["Sm", 0.0245, 0.5759, 0.6355], ["O", 0.6247, 0.2521, 0.5719], ["Sm", 0.2381, 0.1299, 0.7471], ["Sm", 0.7454, 0.9905, 0.5099], ["O", 0.4895, 0.7934, 0.9498], ["O", 0.9898, 0.5088, 0.7732], ["Ti", 0.9756, 0.8006, 0.8887], ["O", 0.8439, 0.3971, 0.4658], ["O", 0.9931, 0.0621, 0.8011], ["O", 0.7971, 0.2655, 0.7688], ["O", 0.7564, 0.9326, 0.5758], ["O", 0.37, 0.37, 0.9873], ["O", 0.3718, 0.8715, 0.4684], ["Sm", 0.629, 0.2633, 0.8142], ["O", 0.6365, 0.9427, 0.6733], ["O", 0.6279, 0.7434, 0.8617], ["Sm", 0.3637, 0.9198, 0.5476], ["O", 0.4623, 0.7401, 0.5656], ["O", 0.5377, 0.2504, 0.9507], ["O", 0.5192, 0.1545, 0.7626], ["O", 0.6034, 0.4308, 0.7584], ["O", 0.2353, 0.8847, 0.6332], ["O", 0.5186, 0.0289, 0.5002], ["Sm", 0.7042, 0.0939, 0.6239], ["Sm", 0.0757, 0.3631, 0.9029], ["O", 0.2487, 0.675, 0.4919], ["O", 0.2776, 0.2956, 0.4965], ["O", 0.9176, 0.2578, 0.881], ["O", 0.1813, 0.5596, 0.6801], ["O", 0.6416, 0.2607, 0.6642], ["O", 0.9406, 0.9973, 0.4966], ["O", 0.4311, 0.3286, 0.836], ["O", 0.33, 0.256, 0.6734], ["O", 0.8662, 0.2094, 0.5923], ["O", 0.1119, 0.0995, 0.6104], ["Sm", 0.2493, 0.0339, 0.8862], ["O", 0.7583, 0.7863, 0.4973], ["Sm", 0.898, 0.0693, 0.862], ["Sm", 0.4658, 0.2485, 0.529], ["Sm", 0.8097, 0.4576, 0.7426], ["O", 0.9746, 0.8044, 0.8153], ["O", 0.1207, 0.1228, 0.9871], ["O", 0.197, 0.4559, 0.8446], ["Ti", 0.0953, 0.9182, 0.7917], ["Sm", 0.8935, 0.1053, 0.7418], ["O", 0.1998, 0.772, 0.7759], ["Sm", 0.8061, 0.3295, 0.5422], ["O", 0.323, 0.1322, 0.5612], ["O", 0.2324, 0.2359, 0.9015], ["O", 0.8263, 0.8747, 0.8831]]}, "structure_after_r2scan": {"lattice_angstrom": [[10.88, 0.0, 0.0], [0.0, 10.88, 0.0], [0.0, 0.0, 30.309]], "sites_fractional": [["Si", 0.0289, 0.032, 0.4503], ["Si", 0.2376, 0.2415, 0.4476], ["Si", 0.9876, 0.4536, 0.4648], ["Si", 0.2773, 0.7646, 0.444], ["Si", 0.4826, 0.9768, 0.4487], ["Si", 0.7641, 0.2734, 0.4397], ["Si", 0.5441, 0.5101, 0.4442], ["Si", 0.7353, 0.7279, 0.4457], ["Si", 0.1209, 0.3799, 0.4073], ["Si", 0.3794, 0.1258, 0.4055], ["Si", 0.1239, 0.8754, 0.4064], ["Si", 0.3879, 0.6212, 0.4034], ["Si", 0.6311, 0.3769, 0.3944], ["Si", 0.8863, 0.1294, 0.4025], ["Si", 0.6263, 0.8727, 0.4035], ["Si", 0.8885, 0.6151, 0.4072], ["Si", 0.0056, 0.2567, 0.358], ["Si", 0.25, 0.0004, 0.3601], ["Si", 0.9973, 0.7494, 0.3605], ["Si", 0.2497, 0.5008, 0.3607], ["Si", 0.4976, 0.2478, 0.3575], ["Si", 0.7526, 0.0023, 0.3598], ["Si", 0.5025, 0.751, 0.3574], ["Si", 0.7606, 0.5108, 0.3568], ["Si", 0.125, 0.125, 0.3141], ["Si", 0.375, 0.375, 0.3141], ["Si", 0.125, 0.625, 0.3141], ["Si", 0.375, 0.875, 0.3141], ["Si", 0.625, 0.125, 0.3141], ["Si", 0.875, 0.375, 0.3141], ["Si", 0.625, 0.625, 0.3141], ["Si", 0.875, 0.875, 0.3141], ["Si", 0.0, 0.0, 0.2692], ["Si", 0.25, 0.25, 0.2692], ["Si", 0.0, 0.5, 0.2692], ["Si", 0.25, 0.75, 0.2692], ["Si", 0.5, 0.0, 0.2692], ["Si", 0.75, 0.25, 0.2692], ["Si", 0.5, 0.5, 0.2692], ["Si", 0.75, 0.75, 0.2692], ["Si", 0.125, 0.375, 0.2243], ["Si", 0.375, 0.125, 0.2243], ["Si", 0.125, 0.875, 0.2243], ["Si", 0.375, 0.625, 0.2243], ["Si", 0.625, 0.375, 0.2243], ["Si", 0.875, 0.125, 0.2243], ["Si", 0.625, 0.875, 0.2243], ["Si", 0.875, 0.625, 0.2243], ["Si", 0.0, 0.25, 0.1795], ["Si", 0.25, 0.0, 0.1795], ["Si", 0.0, 0.75, 0.1795], ["Si", 0.25, 0.5, 0.1795], ["Si", 0.5, 0.25, 0.1795], ["Si", 0.75, 0.0, 0.1795], ["Si", 0.5, 0.75, 0.1795], ["Si", 0.75, 0.5, 0.1795], ["Si", 0.125, 0.125, 0.1346], ["Si", 0.375, 0.375, 0.1346], ["Si", 0.125, 0.625, 0.1346], ["Si", 0.375, 0.875, 0.1346], ["Si", 0.625, 0.125, 0.1346], ["Si", 0.875, 0.375, 0.1346], ["Si", 0.625, 0.625, 0.1346], ["Si", 0.875, 0.875, 0.1346], ["Si", 0.0004, 0.9973, 0.092], ["Si", 0.255, 0.244, 0.0908], ["Si", 0.0001, 0.5, 0.089], ["Si", 0.2501, 0.7484, 0.0887], ["Si", 0.5001, 0.9983, 0.0891], ["Si", 0.7498, 0.2496, 0.0904], ["Si", 0.4972, 0.5019, 0.0898], ["Si", 0.7547, 0.7464, 0.0893], ["Si", 0.1237, 0.3646, 0.0485], ["Si", 0.3713, 0.1155, 0.0428], ["Si", 0.1191, 0.8718, 0.0461], ["Si", 0.3715, 0.6236, 0.0417], ["Si", 0.623, 0.374, 0.0468], ["Si", 0.8739, 0.1192, 0.0484], ["Si", 0.6286, 0.8738, 0.0459], ["Si", 0.8801, 0.6239, 0.0412], ["Si", 0.0176, 0.2201, 0.0054], ["Si", 0.2196, 0.0091, 0.9998], ["Si", 0.9784, 0.7781, 0.997], ["Si", 0.2579, 0.4671, 0.0022], ["Si", 0.4793, 0.2661, 0.0036], ["Si", 0.7697, 0.9836, 0.0018], ["Si", 0.5266, 0.7326, 0.0008], ["Si", 0.7301, 0.5138, 0.0019], ["O", 0.1963, 0.5039, 0.9548], ["Sm", 0.6074, 0.9264, 0.9022], ["O", 0.0596, 0.2082, 0.7116], ["O", 0.9178, 0.4177, 0.6759], ["O", 0.5073, 0.4352, 0.4889], ["O", 0.4756, 0.4811, 0.6729], ["O", 0.4346, 0.4182, 0.5773], ["O", 0.8678, 0.8766, 0.9861], ["O", 0.2718, 0.3351, 0.7571], ["O", 0.6845, 0.1042, 0.866], ["O", 0.4202, 0.931, 0.874], ["O", 0.2606, 0.9371, 0.9553], ["Sm", 0.0777, 0.6155, 0.8195], ["Sm", 0.2774, 0.7043, 0.9356], ["Ti", 0.3155, 0.4169, 0.8081], ["O", 0.3313, 0.0088, 0.7049], ["O", 0.4193, 0.5576, 0.9097], ["O", 0.6282, 0.6233, 0.9867], ["Sm", 0.3789, 0.5642, 0.5284], ["Sm", 0.1006, 0.4132, 0.7202], ["O", 0.2499, 0.9653, 0.8067], ["Sm", 0.6153, 0.4188, 0.6196], ["O", 0.0121, 0.3527, 0.5064], ["Sm", 0.7475, 0.7034, 0.5624], ["O", 0.2043, 0.7328, 0.8701], ["O", 0.7347, 0.6444, 0.7405], ["Sm", 0.4947, 0.7956, 0.633], ["Sm", 0.5175, 0.9512, 0.7352], ["Sm", 0.4839, 0.2897, 0.7117], ["O", 0.5382, 0.789, 0.7786], ["Ti", 0.0988, 0.6843, 0.5318], ["O", 0.636, 0.62, 0.4633], ["Sm", 0.3721, 0.7802, 0.8251], ["O", 0.4091, 0.7513, 0.698], ["O", 0.3774, 0.5678, 0.7946], ["O", 0.7664, 0.9203, 0.7552], ["O", 0.0372, 0.7497, 0.9484], ["O", 0.7577, 0.4588, 0.9533], ["O", 0.7052, 0.2094, 0.4844], ["Sm", 0.5161, 0.6064, 0.7376], ["O", 0.6182, 0.3773, 0.881], ["O", 0.0807, 0.9326, 0.7287], ["O", 0.6812, 0.6925, 0.634], ["O", 0.1886, 0.5874, 0.5691], ["Sm", 0.1222, 0.2093, 0.5438], ["O", 0.9569, 0.7034, 0.5681], ["O", 0.0486, 0.9536, 0.8839], ["O", 0.8664, 0.0366, 0.6628], ["O", 0.011, 0.5828, 0.4918], ["O", 0.1412, 0.1293, 0.4649], ["Sm", 0.3055, 0.0735, 0.633], ["Sm", 0.743, 0.2552, 0.9268], ["O", 0.7167, 0.048, 0.9577], ["Sm", 0.2911, 0.4379, 0.6304], ["O", 0.9357, 0.6377, 0.8723], ["O", 0.7875, 0.4953, 0.5815], ["Sm", 0.405, 0.3515, 0.9083], ["Sm", 0.199, 0.7809, 0.6914], ["O", 0.9845, 0.7594, 0.656], ["O", 0.4856, 0.9867, 0.6013], ["O", 0.1402, 0.8487, 0.5413], ["Sm", 0.7464, 0.7682, 0.8043], ["Sm", 0.6198, 0.5765, 0.906], ["O", 0.0999, 0.3577, 0.6049], ["Sm", 0.0111, 0.9025, 0.6001], ["Sm", 0.7935, 0.8017, 0.6871], ["O", 0.9512, 0.2853, 0.9643], ["Sm", 0.9728, 0.2187, 0.6411], ["Sm", 0.9975, 0.5538, 0.6221], ["O", 0.6319, 0.248, 0.573], ["Sm", 0.2213, 0.1203, 0.7512], ["Sm", 0.7633, 0.0052, 0.5128], ["O", 0.4883, 0.7857, 0.9529], ["O", 0.979, 0.4945, 0.7689], ["Ti", 0.9663, 0.7989, 0.8893], ["O", 0.838, 0.3967, 0.4602], ["O", 0.0303, 0.0666, 0.7952], ["O", 0.7944, 0.2384, 0.7721], ["O", 0.7814, 0.9136, 0.578], ["O", 0.3701, 0.3688, 0.9894], ["O", 0.3717, 0.8758, 0.4642], ["Sm", 0.6152, 0.2488, 0.8155], ["O", 0.6242, 0.9247, 0.6733], ["O", 0.614, 0.74, 0.8625], ["Sm", 0.3484, 0.9074, 0.5451], ["O", 0.4709, 0.7253, 0.5593], ["O", 0.5311, 0.2353, 0.9545], ["O", 0.5017, 0.1413, 0.7639], ["O", 0.5921, 0.4123, 0.7594], ["O", 0.2543, 0.866, 0.6242], ["O", 0.5289, 0.0228, 0.4977], ["Sm", 0.6825, 0.0768, 0.623], ["Sm", 0.0706, 0.3558, 0.9057], ["O", 0.2428, 0.6887, 0.4889], ["O", 0.2817, 0.3031, 0.494], ["O", 0.9114, 0.2514, 0.8792], ["O", 0.1644, 0.5626, 0.6727], ["O", 0.6458, 0.2567, 0.6662], ["O", 0.9619, 0.0115, 0.4974], ["O", 0.4118, 0.3082, 0.8349], ["O", 0.3162, 0.2635, 0.666], ["O", 0.8821, 0.1728, 0.5733], ["O", 0.1077, 0.0891, 0.6087], ["Sm", 0.2407, 0.0275, 0.8863], ["O", 0.765, 0.801, 0.4921], ["Sm", 0.8951, 0.0667, 0.8521], ["Sm", 0.4752, 0.2357, 0.5245], ["Sm", 0.7983, 0.4302, 0.7395], ["O", 0.97, 0.8105, 0.815], ["O", 0.1183, 0.1173, 0.9872], ["O", 0.1826, 0.4422, 0.8439], ["Ti", 0.0989, 0.8939, 0.7869], ["Sm", 0.8938, 0.0828, 0.7375], ["O", 0.1864, 0.747, 0.7726], ["Sm", 0.8122, 0.3309, 0.5371], ["O", 0.3152, 0.1181, 0.5542], ["O", 0.2282, 0.23, 0.9032], ["O", 0.8188, 0.8717, 0.8821]]}, "definitions": "The barrier for holes is the channel's valence edge less the insulator's, and that for electrons is the insulator's conduction edge less the channel's. By our own rule, the glass's valence edge passes over one filled level for every 20 anions, which in oxides usually puts it 0.2 to 0.7 eV under the highest, and with nitrogen can put it further. Its conduction edge passes over up to as many empty levels that are spread over fewer than ten atoms.", "run_times": ["r²SCAN and HSE06 on the channel's crystal in our DFT code (8 atoms): 26 s on 16 vCPUs (Intel Xeon).", "melt, quench and vibrations of the glass with PET-MAD, 6 runs (97 atoms): 1,879 to 2,250 s each on 4 vCPUs (AMD EPYC).", "r²SCAN relaxation of the glass in our DFT code, 6 runs (97 atoms): 173 to 703 s each on 16 vCPUs (AMD EPYC, Intel Xeon).", "levels of the glass in our DFT code, once with HSE06 and twice with dielectric-dependent PBE0, 6 runs (97 atoms): 333 to 604 s each on 16 vCPUs (AMD EPYC, Intel Xeon).", "melt and quench of the insulator on the channel with PET-MAD, 10 runs (206 atoms): 610 to 1,361 s each on 16 vCPUs (AMD EPYC, Intel Xeon).", "r²SCAN relaxation of the stack in our DFT code, 10 runs (206 atoms): 108 to 356 s each on 16 vCPUs (AMD EPYC, Intel Xeon)."]}